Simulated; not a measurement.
{"formula": "Zr2InC", "space_group": "P6_3/mmc", "property": "the elastic constants, and the bulk, shear and Young's moduli", "method": {"name": "small strains, starting from the crystal as relaxed in rev-vdW-DF2", "program": "VASP 6.6.1", "run_in": "rev-vdW-DF2", "as_run": ["VASP strained the relaxed crystal, in rev-vdW-DF2."], "in_general": "The cell is strained slightly along each independent direction, its atoms are relaxed, and the elastic constants are read from the stresses, in the ground state's own method and magnetic order. The moduli are Hill's means for a dense polycrystal at 0 K. They say how a perfect crystal gives at first, and nothing of when it yields or breaks. Our DFT code, VASP or ABINIT gives the forces and stresses, and our own scripts fit the constants to them. Outside our DFT code they also relax the atoms, and they correct VASP's stress for its cutoff."}, "notes": ["VASP strained the relaxed crystal, in rev-vdW-DF2."], "structure": {"cell": {"a": 3.35, "c": 15}, "sites": [["Zr", "4f", "1/3", "2/3", 0.5823], ["In", "2c", "1/3", "2/3", 0.25], ["C", "2a", 0, 0, 0]], "relaxed_in": "rev-vdW-DF2", "starting_structure": "a calculated one from the Materials Project"}, "values": {"bulk_modulus_in_GPa": 124, "shear_modulus_in_GPa": 85, "Young's_modulus_in_GPa": 208}, "notes_on_the_results": {"notes": ["Elastic constants in GPa (atoms relaxed under strains of about 2%, x along a and y in the plane of a and b): C₁₁ = 257, C₁₂ = 65.5, C₁₃ = 62.3, C₃₃ = 223, C₄₄ = 75.6.", "A polycrystal, by Hill's mean: bulk modulus 124 GPa, shear modulus 85.4 GPa, Young's modulus 208 GPa, Poisson's ratio 0.22."]}, "run_times": {"this_calculation": ["The learned potential PET-OMat, finite-difference Hessian to precondition DFT's relaxation, 4 runs (8 atoms): 9 to 10 s each on 4 vCPUs (AMD EPYC), summing to 38 s.", "VASP, rev-vdW-DF2 relaxation in a fixed cell for the elastic constants, 4 runs (8 atoms, 2,000 k-points): from 9.5 min (3 steps) to 68 min (4 steps) on 16 vCPUs (AMD EPYC), summing to 2.3 h.", "Together these used 36 vCPU-hours."]}}